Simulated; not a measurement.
{"formula": "BiPtO3", "space_group": "P2_1/m", "property": "band gap under pressure", "method": {"name": "r²SCAN, from cells of slightly less and more volume with the shape and atoms relaxed, at 0 K", "program": "dft", "known_error": "In our tests of r²SCAN on nine mostly stiff crystals without moments, the gap's dE/d ln V was on average 1.0 eV from the measured one and its dE/dP 7 meV per GPa, though a soft crystal's error per GPa can be many times that."}, "notes": ["The slopes leave out spin–orbit coupling, which can change them.", "The remaining notes are on the crystal's structure and ground state.", "With spin–orbit coupling a gap in r²SCAN is usually too narrow, so it needn't be nearer the real one than the gap without."], "caution": "Some of these results are doubtful; see the notes after them.", "values": {"gap_slope_with_pressure_meV_per_GPa": null, "gap_slope_with_log_volume_eV": null, "least_direct_gap_slope_with_log_volume_eV": null, "hydrostatic_bulk_modulus_GPa": 148}, "structure": {"cell": {"a": 5.922, "b": 7.304, "c": 6.408, "beta": 108.08}, "sites": [["Bi", "2e", 0.0017, 0.25, 0.4548], ["Bi", "2e", 0.4599, 0.25, 0.952], ["Pt", "2a", 0, 0, 0], ["Pt", "2d", 0.5, 0, 0.5], ["O", "2e", 0.6464, 0.25, 0.4769], ["O", "2e", 0.8917, 0.25, 0.0499], ["O", "4f", 0.1196, 0.0503, 0.7427], ["O", "4f", 0.351, 0.0279, 0.1711]], "relaxed_in": "r²SCAN", "starting_structure": "a calculated one from the Alexandria database"}, "ground_state": {"method": "r²SCAN", "program": "dft", "energy_above_hull_meV_per_atom": 54, "band_gap_eV": 1.1, "band_gap_with_spin_orbit_eV": 0.95, "magnetic_order": "none"}, "notes_on_the_results": {"notes": ["With 2% less and more volume (steps of 0.02 in ln V), and the shape and atoms relaxed, the pressure changes by +3.09 and −2.81 GPa, which is a bulk modulus of 148 GPa. Each 1% of volume changes a by 0.47%, b by 0.28% and c by 0.33%, and the angles too.", "The r²SCAN gap changes by +21 meV when squeezed and by −40 meV when stretched. Those make no single slope. The squeezed side alone gives a dE/d ln V of −1.07 eV and the stretched side −2.02, and neither counts as a result.", "The least direct gap changes by +33 meV when squeezed and by −44 meV when stretched. Those make no single slope. The squeezed side alone gives a dE/d ln V of −1.67 eV and the stretched side −2.22, and neither counts as a result.", "The remaining notes are on the crystal's structure and ground state.", "In our tests on compounds of Rh, Ir, Pd, Pt or Au with oxygen or a halogen, so narrow a gap in r²SCAN was typically 45 to 65% narrower than HSE06's, which may itself be too wide."]}, "run_times": {"this_property": ["r²SCAN relaxation in a fixed cell, 7 runs (20 atoms, 144 k-points): from 17 s (2 steps) to 34 s (6 steps) on 16 vCPUs (AMD EPYC), summing to 3.2 min.", "r²SCAN single point with band energies, 3 runs (20 atoms, bands at 63 k-points): from 10 s (45 k-points) to 11 s (40 k-points) on 16 vCPUs (AMD EPYC), summing to 32 s.", "Together these used 59 vCPU-minutes."]}}